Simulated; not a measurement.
{"step": "CH3CCH* → CH3CC* + H*", "face": "β-Mo₂N(001)", "about": "Part of a network of reactions for the thermal atomic layer deposition of Mo2N on itself. The slab was cut from the crystal at rev-vdW-DF2's lattice (a = 4.244, c = 7.987 Å), and is 10.3 Å thick, with its lowest 67% of atoms held and Mo and N outermost. In rev-vdW-DF2 it had the lowest surface energy of 12 endings with the film's own formula, of 8 low-index faces that aren't polar, each in its smallest cell. In rev-vdW-DF2's tests of this slab with Cl, CO and an adatom, a finer k-mesh than the energies' moved an energy of adsorption by up to 0.03 eV (1.3%), a wider cell (where the site was the same) by 0.01 eV (0.4%), and more held layers by 0.01 eV (0.6%), where the percentages are of those energies' mean size. In rev-vdW-DF2 3.5% of the bulk crystal's phonon modes are imaginary, down to 125i cm⁻¹, so it may distort, though this slab didn't. By that functional's static energies this ending would take up more N wherever the film is stable, so a lone fragment here binds to a face that would probably be partly covered. Vibrations are taken on a rigid slab, so by the reduced mass the stretch of a bond to one of its N, other than H's, can be a quarter or more too low. The film is taken to be this form of the crystal, though it may grow in another, or be amorphous.", "method": "Plane-wave PAW DFT in our DFT code. rev-vdW-DF2 made the structures and vibrations, from starts that learned potentials proposed, and r²SCAN+rVV10, optB88-vdW and RPBE are single points on those structures. optB88-vdW is close kin to rev-vdW-DF2, so their agreement shows little, and RPBE has no dispersion, so it binds large fragments too weakly. A star marks what is adsorbed. Each fragment is alone in its cell on a clean face, where a film that grows is crowded and rough. Energies are electronic, with no zero-point energy unless they say so. The slab is Mo72N36, with its lowest 72 atoms held, in a cell of 1.08 nm² by 27.5 Å, with a dipole correction. Its k-mesh is 2×2 shifted for structures and 3×3 shifted for energies, which are extrapolated from a Gaussian smearing of 0.2 eV. Each energy had a search for lower electronic states. rev-vdW-DF2's also tested for a magnet, and the other methods have spin only where it found one. Wavenumbers are with the slab held still, so by the reduced mass the stretch of a bond to one of its atoms is too low, by up to about half where that atom is much the lighter. Reactants and products are each at their lowest found, and apart, from runs that aren't among those timed here. Free molecules and solids were relaxed in rev-vdW-DF2 too, in cells and meshes of their own, and each method has one cutoff for them and the slab. Atoms count as bonded within 1.22 times the sum of their covalent radii plus 0.1 Å, and hollows of different stacking aren't told apart.", "search": "The learned potential PET-MAD began 18 scans and 40 guesses with the bonds half made, and refined the lowest, which it also tried at 24 other places. Another learned potential climbed from 32 copies of the lowest tops. DFT tried 2 of the lowest paths, and a lower one may exist. Moves between sites and conformers are taken to be faster than the step. One calculator jumped between all these structures, which is the likely cause of any warning on its trajectory's energy.", "known_errors": ["Against 15 barriers of small molecules on Ru, Rh, Ir and NiAl, derived from measurements (three are those of functionals that match molecular beams, one of them RPBE), the mean absolute error was 0.41 eV (46% of the mean size) in rev-vdW-DF2, 0.50 (55%) in r²SCAN+rVV10, 0.35 (39%) in optB88-vdW and 0.16 (18%) in RPBE. On average rev-vdW-DF2 put the 7 from the gas 0.56 eV (77%) too low, the 5 splittings on the surface 0.29 eV (31%) too low and the 3 recombinations 0.28 eV (22%) too high. In rev-vdW-DF2, 29 differences between them of over 0.2 eV (0.87 on average) were 58% off, and 86% had the right sign. So rev-vdW-DF2 missed our pass mark (0.2 eV and 25%, with differences under 50% off and 85% right in sign). RPBE met it. Trends between faces are barely tested. No measured case had a halogen, a precursor or a large ligand, or was on Mo or a silicide.", "A random 162 steps were searched again on PET-MAD alone, about three times as hard and from another seed. In rev-vdW-DF2 its top was over 0.1 eV lower (about 14% of a typical barrier) in 24, and that much higher in 11. Only 10 of the lower ones were converged saddles that lead to the products, and those were at most 0.5 eV lower.", "As a test of the program alone, VASP made r²SCAN+rVV10 single points on the same structures for 1099 steps of smaller fragments without spin. Its barriers differed from our DFT code's by a mean 0.004 eV (0.6% of their mean size), and by at most 0.03."], "outcome": "The top is a saddle that was converged on DFT's forces, with a negative curvature along its mode. DFT relaxations from its two sides gave the structures before and after it. Those could stop at 0.05 eV/Å, so either may be a shelf and no true minimum.", "top_above_the_reactants_eV": {"rev-vdW-DF2": 0.41, "r²SCAN+rVV10": 0.47, "optB88-vdW": 0.44, "RPBE": 0.29, "range": "0.18 eV, 45% of their mean size (0.06 eV without RPBE)"}, "top_above_the_free_molecule_eV": {"rev-vdW-DF2": -2.39, "r²SCAN+rVV10": -2.54, "optB88-vdW": -2.24, "RPBE": -1.34, "range": "1.20 eV, 56% of their mean size (0.30 eV without RPBE)", "signs": "agree"}, "reaction_energy_eV": {"rev-vdW-DF2": -0.09, "r²SCAN+rVV10": 0.01, "optB88-vdW": -0.03, "RPBE": -0.18, "range": "0.19 eV, of values near zero (0.10 eV without RPBE)", "signs": "too near zero to tell"}, "rates": {"about": "By transition-state theory, at kT/h over the highest in free energy of the top and the two sides, with no tunnelling, diffusion or count of equivalent paths. Where two fragments meet, a constant is per site, and is to be multiplied by both coverages. The adsorbate's atoms vibrate harmonically on a rigid slab, with imaginary modes and those under 50 cm⁻¹ raised to that, which understates the entropy of what is loosely bound.", "°C": [200, 300, 400], "forward": {"rev-vdW-DF2_zero_point_change_to_the_top_eV": -0.1, "rev-vdW-DF2_prefactor_over_the_top_at_300_°C_per_s": "3.4e+13", "log10_rate_constant_per_s": {"rev-vdW-DF2": [10.1, 10.8, 11.3], "r²SCAN+rVV10": [9.5, 10.3, 10.8], "optB88-vdW": [9.8, 10.5, 11.0], "RPBE": [11.4, 11.9, 12.2], "range": [1.9, 1.6, 1.4], "range_without_RPBE": [0.6, 0.5, 0.5]}}, "backward": {"rev-vdW-DF2_zero_point_change_to_the_top_eV": 0.04, "rev-vdW-DF2_prefactor_over_the_top_at_300_°C_per_s": "4.7e+12", "log10_rate_constant_per_s": {"rev-vdW-DF2": [7.0, 8.0, 8.7], "r²SCAN+rVV10": [7.4, 8.3, 9.0], "optB88-vdW": [7.3, 8.2, 8.9], "RPBE": [7.4, 8.3, 8.9], "range": [0.4, 0.3, 0.3], "range_without_RPBE": [0.4, 0.3, 0.3]}}, "from_the_gas": {"about": "Of an ideal gas that is trapped at every collision, and then either leaves or takes this step, on 15 sites a nm².", "collisions_per_site_and_s_at_10_Pa": [13000.0, 12000.0, 11000.0], "log10_chance_per_collision": {"rev-vdW-DF2": [0.0, 0.0, 0.0], "r²SCAN+rVV10": [0.0, 0.0, 0.0], "optB88-vdW": [0.0, 0.0, 0.0], "RPBE": [0.0, 0.0, 0.0], "range": [0.0, 0.0, 0.0], "range_without_RPBE": [0.0, 0.0, 0.0]}}}, "in_rev-vdW-DF2": {"apart": {"CH3CCH*": "C to 2 Mo (×2); C to 1 Mo; H to 1 Mo", "CH3CC*": "C to 4 Mo; C to 2 Mo", "H*": "H to 4 Mo"}, "along_the_path": {"before": {"eV_against_the_top_on_the_structures_mesh": -0.3, "parting_C1–H2_Å": 1.11, "bonded": "C to 3 Mo; C to 2 Mo"}, "top": {"eV_against_the_top_on_the_structures_mesh": 0.0, "parting_C1–H2_Å": 1.54, "bonded": "C to 4 Mo; H to 1 Mo; C to 2 Mo"}, "after": {"eV_against_the_top_on_the_structures_mesh": -0.32, "parting_C1–H2_Å": 2.5, "bonded": "C to 4 Mo; H to 1 Mo; C to 2 Mo"}}, "at_the_top": {"bonds_to_the_slab_Å": {"C1–Mo(s)": [2.11, 2.23, 2.36, 2.52], "H2–Mo(s)": [1.81], "C3–Mo(s)": [2.17, 2.42]}, "own_bonds_Å": {"C1–C3": 1.37, "C3–C4": 1.49, "C4–H5": 1.1, "C4–H6": 1.1, "C4–H7": 1.1}, "bader_charge_e": -1.04, "bader_charges_e": {"C1": -0.63, "H2": -0.15, "C3": -0.36, "C4": 0.05, "H5": 0.02, "H6": 0.03, "H7": 0.01}, "work_function_eV": {"clean": 4.15, "with_it": 3.99}, "d_band_centre_of_the_bonded_atoms_when_clean_eV": -0.3, "largest_move_of_a_slab_atom_Å": 0.15, "wavenumbers_cm-1": "765i 99 145 184 279 295 343 380 589 751 912 964 1035 1338 1410 1413 1453 1582 2905 2954 2991", "structure_Å": "C1 0.00 0.00 0.84; H2 -0.94 -1.02 1.51; C3 1.16 0.34 1.48; C4 1.73 0.01 2.81; H5 2.83 -0.04 2.78; H6 1.47 0.81 3.53; H7 1.33 -0.94 3.22; Mo(s) 1.69 1.51 -0.27; Mo(s) -1.23 -1.33 -0.25; Mo(s) -1.18 1.52 -0.27; Mo(s) 1.65 -1.31 -0.23"}}, "notes": ["No barrier was sought between the gas and its adsorbed state."], "run_times": ["a search for a fragment's poses with the learned potential PET-MAD (115 atoms): 1,371 s on 16 vCPUs (Intel Xeon).", "a search for a step's saddles with the learned potential PET-MAD (115 atoms): 888 s on 16 vCPUs (Intel Xeon).", "rev-vdW-DF2 search for a saddle and its ends in our DFT code, with the learned potential PET-MAD choosing the steps (115 atoms): 3,659 s on 16 vCPUs (Intel Xeon).", "rev-vdW-DF2 relaxation of a slab in our DFT code (108 atoms): 56 s on 16 vCPUs (AMD EPYC).", "rev-vdW-DF2 single point on a slab in our DFT code, with a search for lower electronic states, 3 runs (108 to 115 atoms): 31 to 1,487 s each on 16 vCPUs (AMD EPYC, Intel Xeon).", "r²SCAN+rVV10 single point on a slab in our DFT code, with a search for lower electronic states, 2 runs (108 to 115 atoms): 212 to 227 s each on 16 vCPUs (AMD EPYC).", "optB88-vdW single point on a slab in our DFT code, with a search for lower electronic states, 2 runs (108 to 115 atoms): 74 to 95 s each on 16 vCPUs (AMD EPYC, Intel Xeon).", "RPBE single point on a slab in our DFT code, with a search for lower electronic states, 2 runs (108 to 115 atoms): 78 to 122 s each on 16 vCPUs (AMD EPYC, Intel Xeon).", "searches for saddles and their ends with a learned potential, and not DFT (115 atoms): 31 s on one shared H100.", "rev-vdW-DF2 force constants of an adsorbate by finite differences in our DFT code, 2 runs (115 atoms): 600 to 781 s each on 16 vCPUs (AMD EPYC, Intel Xeon)."]}